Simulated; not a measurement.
{"formula": "ZnGa2S4", "space_group": "P-42m", "property": "point defect", "of": {"defect": "Li on Zn's site"}, "method": {"name": "HSE06 supercell at one k-point, with the atoms held where r²SCAN left them after a search in PBEsol, and corrected for its size", "program": "VASP 6.6.1, with our DFT code for the band gap and the permittivities, and pydefect 0.10.1 for the correction", "known_error": "Only two deep acceptors' levels were checked, which were 0.06 and 0.13 eV deeper than measured; it binds localised holes less deeply than our study in r²SCAN, by up to 2 eV in the widest gaps."}, "notes": ["Charges from +1 to −1 were calculated, in a supercell of 56 atoms whose images lie 10.8 Å apart. There, at one mean-value k-point, away from Γ, VASP relaxed ten defect structures with PBEsol, and then, with r²SCAN, the best at each charge that the defect held. A relaxation stops, often at its first step in the second functional, once it is predicted to gain under 4 meV more in the first or 8 meV in the second, and that gain is counted. One that runs out of steps may have up to 50 meV left. The size correction (after Kumagai and Oba) uses a static permittivity of 8.5 to 9.1 by axis.", "Only the nearest neighbours are listed, so longer bonds may be left out.", "The remaining notes are on the crystal's structure and ground state.", "A real form can lie above another if it is made at high pressure or temperature. DFT can also misrank two forms, as r²SCAN puts rutile above anatase, and hcp Co above bcc.", "The gap in r²SCAN is typically 20 to 30% too narrow, by our tests."], "caution": "Some of these results are doubtful; see the notes after them.", "values": {"host_band_gap_eV": 3.17, "stable_charges": [0, -1], "further_charges_may_be_stable": true, "transition_levels": [{"charges": "0/-1", "above_valence_band_eV": 0.52, "below_conduction_band_eV": 2.65}]}, "structure": {"cell": {"a": 5.191, "c": 5.387}, "sites": [["Zn", "1a", 0, 0, 0], ["Ga", "2f", 0.5, 0, 0.5], ["S", "4n", 0.2621, 0.2621, 0.2453]], "relaxed_in": "r²SCAN", "starting_structure": "a calculated one from the Materials Project"}, "ground_state": {"method": "r²SCAN", "program": "our DFT code", "energy_above_hull_meV_per_atom": 9, "magnetic_order": "none"}, "notes_on_the_results": {"notes": ["VASP then ran HSE06 on two of the defect's structures and on the perfect cell, with the atoms held. Those are the states that were stable in r²SCAN or might become so, and the hybrid hasn't tested any other charge. The valence-band top is the perfect cell's highest level, moved by r²SCAN's step from its k-point to the true top, and the gap of 3.2 eV is HSE06's by our DFT code.", "As the Fermi level rises through the gap, the defect's charge goes from 0 to −1. (0/−1) lies 0.52 eV above the valence-band top and 2.65 eV below the conduction-band bottom. No positive state was found to be stable in the gap (but no starting structure put a second hole into the first one's distortion).", "Counting from the valence-band top, the study from r²SCAN's energies, in the same gap, has (0/−1) at 0.78 eV. That study's energy at a charge of 0 isn't plain r²SCAN's, whose self-interaction tends to spread a carrier. The trapped hole's energy is taken from its orbital, as calculated in the same structure without that carrier.", "At a charge of −1, it has 4 S at 2.37 to 2.41 Å, where Zn had 4 S at 2.33 Å. At a charge of 0, with one unpaired electron and 81% of the atoms' spin on two S, it has 4 S at 2.29 to 2.43 Å, where Zn had 4 S at 2.33 Å, and lies 0.3 Å off the site.", "With self-interaction taken out, the study in r²SCAN traps a hole 0.78 eV from the valence-band top, at a charge of 0. Methods can differ by half an eV or more on such a carrier, even on one structure.", "HSE06 often makes so wide a gap too narrow, by a few tenths of an eV or, in the widest, by over 2 eV, so levels may lie further from one edge or both than is given, and one just inside the true gap may be missed.", "The remaining notes are on the crystal's structure and ground state.", "The crystal lies 9 meV per atom above another structure of this formula, one from the Materials Project in space group I-4."]}, "run_times": {"this_property": ["Our DFT code, r²SCAN single point (7 atoms, 54 k-points): 8 s on 4 vCPUs (Intel Xeon).", "Our DFT code, HSE06 single point with band energies, 2 runs (7 atoms, 54 k-points): 19 s (bands at 1 k-point) and 43 s (bands at 4 k-points) on 16 vCPUs (Intel Xeon).", "Our DFT code, r²SCAN single point with band energies (7 atoms, 128 k-points, bands at 4 k-points): 9 s on 4 vCPUs (Intel Xeon).", "Our DFT code, r²SCAN DFPT Γ-point phonons, permittivity and Born charges with their ground state (7 atoms, 96 k-points, further k-points of its own for the field's response): 44 s on 4 vCPUs (AMD EPYC 9R45).", "pydefect, finite-size charge corrections, 16 runs: 2 to 3 s each on 4 vCPUs, summing to 38 s.", "Its runs, timed or not, include those on the perfect crystal, and the semilocal search for the defect's structures."]}}